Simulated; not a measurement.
{"formula": "Ca3Fe2Ge4", "space_group": "C2/m", "property": "plasma frequency and Fermi velocity", "method": {"name": "r²SCAN", "program": "The DFT code and BoltzTraP2 26.3.1", "known_error": "In our tests on 28 metals, its plasma frequencies missed the measured ones by 13% in the median and were mostly too high, most of all in the magnets Fe and FeSn, at 1.7 and 2.6 times the measured."}, "notes": ["BoltzTraP2 interpolated the bands from 349 irreducible k-points. The sums over the Fermi surface are at 300 K, without spin–orbit coupling. The plasma frequency is Drude's, unscreened. All electrons are taken to have one mean free path λ, which isn't calculated. Correlations that make electrons heavier are left out.", "These are the figures of the magnetic order that is given, and can change much with that order.", "The remaining notes are on the crystal's structure and ground state.", "r²SCAN puts the magnetic metals Cr, Fe and Co too low in energy beside many of their compounds, so one that has been made can seem unstable, most of all where that element is among its competing phases.", "r²SCAN can give a metal moments that are too large, or that the real one lacks, and can choose the wrong order."], "values": {"plasma_frequency_eV": 2.33, "rms_fermi_velocity_1e5_m_per_s": 3.56, "resistivity_times_mean_free_path_1e-16_ohm_m2": 33.7, "lowest_plasma_frequency_eV": 1.42, "highest_plasma_frequency_eV": 3.03, "resistivity_times_mean_free_path_along_best_axis_1e-16_ohm_m2": 19.3, "resistivity_times_mean_free_path_along_worst_axis_1e-16_ohm_m2": 92.2}, "structure": {"cell": {"a": 11.166, "b": 4.228, "c": 8.23, "beta": 107.17}, "sites": [["Ca", "2a", 0, 0, 0], ["Ca", "4i", 0.3887, 0, 0.3085], ["Fe", "4i", 0.3055, 0, 0.6352], ["Ge", "4i", 0.1081, 0, 0.4045], ["Ge", "4i", 0.2824, 0, 0.9237]], "relaxed_in": "r²SCAN", "starting_structure": "a calculated one from the Alexandria database"}, "ground_state": {"method": "r²SCAN", "program": "dft", "energy_above_hull_meV_per_atom": 81, "magnetic_order": "antiferromagnetic"}, "notes_on_the_results": {"notes": ["The plasma frequency is 3.03 eV along b, 2.26 at 6° from [10−1] and 1.42 at 12° from [101], with a root mean square of 2.33. On their own k-mesh, these sums have 0.34 states per eV and atom at the Fermi level.", "The resistivity times λ is 19.3 × 10⁻¹⁶ Ω m² along b, 37.8 at 12° from [10−1] and 92.2 at 6° from [101], with a harmonic mean of 33.7."]}, "run_times": {"this_property": ["r²SCAN single point with band energies, 3 runs (9 atoms, 480 k-points, spin-polarised): from 60 s (bands at 134 k-points) to 66 s (bands at 320 k-points) on 16 vCPUs, summing to 3.1 min.", "BoltzTraP2, band interpolation and Boltzmann transport, 2 runs (9 atoms, 10 bands): 4 s (349 irreducible k-points) and 6 s (134 irreducible k-points) on 4 vCPUs (Intel Xeon).", "Together these used 51 vCPU-minutes."]}}